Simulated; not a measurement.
{"formula": "Hf5CrSb2", "space_group": "I4/mcm", "property": "Mössbauer parameters", "of": {"nucleus": "121Sb"}, "method": {"name": "r²SCAN", "program": "dft", "known_error": "In our tests its isomer shifts missed 16 measured ones by 0.5 mm/s on average, and its quadrupole couplings missed 83 measured ones of various elements, three of them Sb's, by 10% in the median."}, "notes": ["The parameters are for atoms at rest. Velocities are for the γ ray of 37.13 keV. The coupling is eQVzz, for the ground level's tabulated quadrupole moment Q of −543 mb (Stone, IAEA, INDC(NDS)-0833, 2021).", "The hyperfine field rests on the calculated magnetic order, leaves out its orbital and dipolar parts, and isn't given as a value. At Sb in Pd₂MnSb it was 15% too large (Phys. Rev. C 13, OSTI 7362589).", "The isomer shift is against InSb, from the density at the nucleus by a straight line that is fitted to the measured shifts of 16 sites. In our tests that line put InSb itself at +0.47 mm/s, and not at zero. How well it ranks similar crystals hasn't been tested.", "Spin–orbit coupling is left out, which can move the gradients at and beside Hf and Sb. In our tests it moved some heavy elements' by next to nothing, and Bi's in Bi₂Se₃ by over half.", "The gradients are those of the magnetic state, whose order, uneven filling of the orbitals or slight distortion can give a site a gradient or an asymmetry that the structure's symmetry forbids.", "The remaining notes are on the crystal's structure and ground state.", "r²SCAN puts the magnetic metals Cr, Fe and Co too low in energy beside many of their compounds, so one that has been made can seem unstable, most of all where that element is among its competing phases.", "r²SCAN can give a metal moments that are too large, or that the real one lacks, and can choose the wrong order."], "caution": "The crystal's structure or ground state is in some doubt; see the notes after the results.", "values": {"sites": {"Sb": {"isomer_shift_mm_per_s": 2.21, "quadrupole_coupling_mm_per_s": -6.27, "Vzz_1e21_V_per_m2": 14.3, "asymmetry": 0.79, "Vzz_axis": "along c", "contact_hyperfine_field_T": null}}}, "structure": {"cell": {"a": 10.969, "c": 5.541}, "sites": [["Hf", "4b", 0, 0.5, 0.25], ["Hf", "16k", 0.0742, 0.2075, 0], ["Cr", "4a", 0, 0, 0.25], ["Sb", "8h", 0.1628, 0.6628, 0]], "relaxed_in": "r²SCAN", "starting_structure": "a calculated one, made by putting other elements into a structure from the Materials Project or the Crystallography Open Database and relaxing it with the learned potential PET-OMat"}, "ground_state": {"method": "r²SCAN", "program": "dft", "energy_above_hull_meV_per_atom": 16, "magnetic_order": "antiferromagnetic"}, "notes_on_the_results": {"notes": ["At Sb the calculation gives a contact hyperfine field of zero.", "By Löwdin's projections, Sb's valence shell holds 1.43 s and 3.70 p electrons, of which the p orbital along the axis of Vzz holds 1.19 electrons, and the two across it 1.25 each on average. These counts move charge from anions to cations, so they compare only between sites with like neighbours, and to about 0.03 electron. In our tests an imbalance of under 0.2 electron followed the gradient poorly. In a few test crystals an s electron was worth about −19 mm/s of shift, and a p electron +1.", "The remaining notes are on the crystal's structure and ground state.", "Against the structure on which the magnetic orders were first compared, the lowest one's relaxation strains the crystal by up to 1.1% and shifts atoms by up to 0.06 Å."]}, "run_times": {"this_property": ["r²SCAN single point with electric field gradients, 2 runs (32 atoms, spin-polarised): 74 s (80 k-points) and 4.7 min (160 k-points) on 16 vCPUs.", "r²SCAN single point (32 atoms, 160 k-points, spin-polarised): 5.9 min on 16 vCPUs (Intel Xeon).", "Together these used 3.2 vCPU-hours."]}}